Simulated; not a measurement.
{"formula": "CaIrAl2", "space_group": "Pnma", "property": "Mössbauer parameters", "of": {"nucleus": "193Ir"}, "method": {"name": "r²SCAN", "program": "dft", "known_error": "These runs use's own PAW data, which differ from the ground state's."}, "notes": ["Spin–orbit coupling is left out, which can move the gradients at and beside Ir. In our tests it moved some heavy elements' by next to nothing, and Bi's in Bi₂Se₃ by over half."], "caution": "The crystal's structure or ground state is in some doubt; see the notes after the results.", "structure": {"cell": {"a": 7.592, "b": 6.881, "c": 5.815}, "sites": [["Ca", "4c", 0.0375, 0.25, 0.1047], ["Ir", "4c", 0.3657, 0.25, 0.8555], ["Al", "8d", 0.1555, 0.0562, 0.596]], "relaxed_in": "r²SCAN", "starting_structure": "a guess, made by putting other elements into another crystal's structure, and relaxing or resizing it with learned potentials"}, "values": {"sites": {"Ir": {"isomer_shift_mm_per_s": 0.91, "quadrupole_splitting_mm_per_s": 2.66, "Vzz_1e21_V_per_m2": 16.7, "asymmetry": 0.42, "Vzz_axis": "at 74° to its shortest bond (to Al)"}}}, "ground_state": {"method": "r²SCAN", "program": "dft", "energy_above_hull_meV_per_atom": 0, "magnetic_order": "none"}, "notes_on_the_results": {"notes": ["The parameters are for atoms at rest. Velocities are for the γ ray of 73 keV. The splitting has the sign of eQVzz, for the ground level's tabulated quadrupole moment Q of +751 mb (Stone, IAEA, INDC(NDS)-0833, 2021).", "By Löwdin's projections in the DFT code, Ir's d orbitals hold 8.21 electrons, and dxy + dx²−y² − (dxz + dyz)/2 − dz² is −0.16, with z along the axis of Vzz. These counts move charge from anions to cations, so they compare only between sites with like neighbours, and to about 0.03 electron. A positive imbalance makes Vzz more positive, but uneven p orbitals, which aren't counted, often outweigh it.", "The isomer shift is against Ir metal, from the density at the nucleus by a straight line that is fitted to the measured shifts of 7 sites. So few sites make the known error itself unsure, and five of them are complex ions, which we calculated in salts of our own choice.", "The remaining notes are on the crystal's structure and ground state.", "Learned potentials relaxed some other structures of this formula and put them higher, and DFT didn't calculate them, so one may still be lower."]}, "run_times": {"this_property": ["r²SCAN single point with electric field gradients (16 atoms, 630 k-points): 1.8 min on 4 vCPUs (Intel Xeon).", "r²SCAN single point with electric field gradients on a coarser k-mesh as a check (16 atoms, 300 k-points): 33 s on 4 vCPUs (Intel Xeon).", "r²SCAN single point (16 atoms, 300 k-points): 13 s on 16 vCPUs (AMD EPYC).", "Together these used 13 vCPU-minutes."]}}